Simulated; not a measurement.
{"material": "amorphous SiO₂/largely crystalline HfO₂ with an oxide layer of 75% Ti and 25% Dy", "family": "dipole layers between amorphous silica and largely crystalline hafnia", "design": {"dopant": "Dy", "codopant": "Ti", "share": 75}, "added_cations_1e14_per_cm2": {"Dy": 1.81, "Ti": 5.44}, "method": "Learned potentials made this structure. NEP89 quenched the two films, and PET-MAD relaxed them, and then, with every mass set to 25 u, melted the middle of the stack at 5000 K, held it at 3200 K for 4.5 ps, cooled it to 1400 K in 9 ps and then to 100 K, and relaxed it. r²SCAN in our DFT code at 500 eV (PAW, Γ point, dipole correction) then relaxed it for up to 12 steps, towards 0.12 eV/Å. Atoms tagged 0 stayed where the potentials put them, and those tagged 2 moved as one body. The undoped stacks' and crystalline oxides' values were calculated beforehand in our DFT code, with the same PAW files. A threshold shift is the vacuum step of a blank, which is the same stack with a layer of HfO₂, less this stack's. The learned potential is poor for open 4f shells, so it melted Y in place of Dy, and only the DFT relaxation tells the two apart. There Dy is trivalent, with its 4f electrons held in the core, so their levels are left out of the gap.", "check_against_measurements": "This method missed its check: for six elements, differences between mean shifts were 0.32 V off, where 0.25 was allowed and predicting no change gives 0.44. That supports a large change's direction, and not its size. The other quantities are unchecked. Measured with Dy alone, in other stacks: about −0.25 V from a 1 nm cap, of which an unknown share reached the interface (Van Elshocht et al., Journal of Vacuum Science and Technology B 27, 209, 2009). Measured with Ti alone, in other stacks: about +0.25 V for 1 nm of its oxide (Maeng et al., Applied Physics Letters 96, 082905, 2010).", "limits": "There is no silicon channel, gate metal or fixed charge, and the layer was put at the interface by hand. The potentials have no explicit long-range electrostatics. PET-MAD's energies favour large dipoles more than r²SCAN's do, so it probably exaggerates differences between layers. The slab's free faces can set its gap. The melt's height is fixed by an assumed volume for each oxide, which the added thickness mostly repeats.", "note": "This is one small glass. Its step scatters from glass to glass by 0.6 to 1.2 V, depending on the layer, so only the mean of many is a prediction. A state's shares are as our DFT code divides it among the atoms, and another division would give other shares.", "caution": "Some of these results are doubtful; see the notes after them.", "zero_of_the_shifts": "The blank only adds HfO₂ to HfO₂, which should shift nothing, yet its vacuum step lies 0.26 ± 0.05 V from that of the stack with no layer, for an unknown cause. So the zero of these shifts is unsure by about that much, and those from the blank were mostly more negative than the measured ones. This layer's mean shift is negative from the blank and positive from the stack with no layer, so the calculation doesn't show which way it moves a threshold.", "threshold_shift_of_all_cells_V": {"mean": -0.011, "standard_error": 0.064, "cells": 127, "mean_from_the_stack_with_no_layer": 0.257}, "r2SCAN": {"vacuum_step_hafnia_less_silica_eV": -1.332, "slab_gap_eV": 2.698, "highest_filled_state_shares": {"Si": 0.0, "O": 0.95, "Hf": 0.04, "Dy": 0.0, "Ti": 0.0}, "lowest_empty_state_shares": {"Si": 0.0, "O": 0.19, "Hf": 0.02, "Dy": 0.0, "Ti": 0.78}, "threshold_shift_V": -0.273, "largest_force_left_eV_per_angstrom": 0.105, "dopants": {"Dy": {"effective_coordination_number": 6.44, "oxygen_bond_angstrom": 2.348, "share_of_its_oxygens_on_Si": 0.42, "share_of_its_oxygens_on_Hf": 0.67}, "Ti": {"effective_coordination_number": 4.59, "oxygen_bond_angstrom": 1.888, "share_of_its_oxygens_on_Si": 0.45, "share_of_its_oxygens_on_Hf": 0.5}}, "Si_O_Si_bridges": 40, "oxygens_on_one_Si": 16, "O_O_bonds": 0}, "structure_from_the_learned_potentials": {"cell_angstrom": [10.5, 10.5, 29.0], "elements": "Si Si O O Si O O Si O Si Si Si O O O O Si Si O O O O Si O O O O O Si O Si O O O O O Si O Si O Si O O O O O O O O O Si O Si Si Si Si O Si O O O O O Si Si O O O O O O Si O Hf O Hf O O O O O O O O O Hf O Hf Hf O O O O O O Hf Hf O Hf Hf O O O O O O Hf Hf O Hf Hf Hf O O Hf O Hf O O Hf O Hf O O Hf Hf O Hf O O O O O O Hf O O O O Hf O Hf O O O O O O O O O O Dy O Ti Ti Ti O Ti O O Ti O O Dy O Ti", "tags": "01100001000110100010110101011010010101101011100000010111000111101101010122212111112121121221121211112112222111212221222222221211222111221122111111111111111111111111111", "positions_angstrom": [[4.136, 7.156, 6.352], [6.573, 1.099, 15.291], [7.654, 3.311, 11.29], [8.192, 3.64, 8.67], [0.783, 10.255, 6.004], [3.46, 0.611, 9.036], [5.888, 6.121, 8.57], [6.031, 7.113, 11.688], [10.328, 5.417, 7.948], [1.398, 2.364, 6.497], [1.23, 7.497, 5.923], [10.427, 8.366, 13.299], [7.831, 1.947, 14.805], [1.045, 3.868, 6.073], [2.652, 2.785, 10.08], [9.166, 0.664, 8.869], [3.33, 0.616, 7.428], [4.938, 7.411, 8.967], [6.245, 5.509, 11.56], [4.761, 0.127, 6.889], [5.95, 3.808, 13.381], [1.436, 4.754, 14.471], [5.347, 4.935, 7.548], [3.063, 0.695, 11.694], [4.253, 4.158, 8.457], [6.637, 9.987, 14.808], [7.31, 9.97, 7.105], [1.225, 6.442, 9.999], [8.93, 7.038, 10.802], [4.71, 5.647, 6.232], [8.721, 3.857, 10.19], [0.608, 2.029, 7.878], [0.932, 1.259, 5.368], [1.007, 0.747, 10.108], [3.703, 7.352, 7.91], [3.357, 5.19, 10.678], [5.804, 9.42, 7.173], [5.112, 3.243, 10.844], [1.47, 3.683, 13.232], [8.168, 1.87, 6.723], [10.413, 1.603, 9.284], [9.794, 10.191, 6.6], [10.271, 0.487, 15.71], [9.229, 9.188, 13.964], [2.38, 6.654, 12.565], [0.265, 6.257, 5.479], [1.03, 7.616, 7.552], [5.348, 8.243, 6.105], [2.071, 10.156, 7.022], [5.714, 8.797, 8.677], [7.937, 3.423, 7.096], [10.006, 2.867, 10.214], [8.584, 0.428, 7.347], [2.561, 1.178, 10.249], [3.868, 3.833, 9.99], [1.963, 5.748, 11.259], [6.418, 3.913, 6.92], [10.377, 4.962, 6.386], [2.784, 7.264, 5.495], [4.84, 7.483, 10.606], [9.932, 7.52, 11.996], [8.995, 5.405, 10.619], [2.219, 1.014, 14.879], [0.256, 6.779, 8.717], [6.245, 3.928, 11.776], [7.469, 7.65, 11.094], [2.973, 2.084, 6.799], [9.505, 7.578, 9.365], [0.846, 8.879, 5.152], [1.102, 4.49, 11.882], [8.918, 4.305, 6.142], [0.672, 1.647, 15.028], [3.436, 0.291, 23.784], [10.055, 7.289, 22.32], [5.922, 2.04, 22.02], [8.802, 5.477, 19.462], [5.919, 5.539, 22.027], [7.523, 3.289, 18.652], [8.595, 7.736, 16.137], [0.33, 2.961, 15.964], [1.533, 6.08, 16.55], [9.284, 9.626, 17.83], [0.67, 9.037, 22.028], [9.684, 3.837, 20.229], [0.668, 5.54, 22.033], [8.613, 9.702, 15.785], [1.173, 9.381, 12.984], [2.142, 2.04, 23.412], [5.778, 0.161, 18.455], [8.684, 3.788, 23.788], [8.645, 2.045, 21.824], [6.907, 5.788, 18.86], [1.741, 10.206, 19.496], [3.398, 2.046, 21.828], [7.309, 0.568, 19.651], [10.055, 3.789, 22.317], [1.698, 4.065, 16.963], [6.31, 4.244, 16.347], [9.879, 6.324, 15.899], [8.745, 2.062, 19.715], [5.92, 9.038, 22.025], [6.756, 8.791, 18.684], [9.821, 1.934, 18.085], [3.396, 9.037, 21.831], [3.433, 3.789, 23.786], [8.642, 5.538, 21.832], [2.141, 5.538, 23.417], [3.154, 8.976, 19.83], [3.227, 7.774, 15.43], [8.522, 9.216, 19.646], [2.141, 9.038, 23.415], [0.514, 0.259, 18.083], [8.684, 0.292, 23.778], [8.682, 7.289, 23.79], [7.39, 9.038, 23.413], [9.379, 7.339, 19.97], [10.058, 0.29, 22.311], [6.243, 3.788, 23.838], [3.393, 5.538, 21.83], [7.392, 2.04, 23.408], [3.433, 7.288, 23.785], [4.808, 0.29, 22.314], [6.245, 0.291, 23.838], [0.993, 3.788, 23.844], [3.233, 5.469, 19.741], [7.39, 5.538, 23.415], [4.886, 1.991, 17.907], [5.651, 3.927, 18.25], [0.995, 0.29, 23.838], [0.992, 7.291, 23.848], [6.242, 7.29, 23.84], [4.608, 10.434, 20.043], [9.824, 0.256, 20.14], [4.557, 10.263, 16.438], [4.804, 3.789, 22.313], [8.644, 9.035, 21.83], [4.71, 4.056, 20.091], [2.159, 7.197, 19.126], [0.67, 2.041, 22.025], [4.805, 7.287, 22.314], [4.307, 5.584, 17.969], [5.589, 7.202, 18.237], [4.612, 7.222, 20.168], [1.951, 4.246, 18.86], [1.28, 9.002, 17.088], [5.795, 7.518, 16.163], [9.645, 5.183, 17.624], [5.851, 7.434, 13.266], [0.507, 7.284, 14.411], [7.113, 0.727, 16.843], [5.116, 1.819, 15.042], [4.111, 5.387, 14.555], [6.503, 5.859, 14.785], [4.032, 9.589, 13.733], [2.459, 6.421, 14.377], [4.972, 8.93, 15.169], [2.384, 7.706, 17.233], [3.996, 8.543, 18.005], [4.369, 3.57, 14.388], [0.548, 2.352, 13.524], [8.636, 5.118, 15.034], [2.583, 10.459, 13.268], [3.052, 3.192, 13.22], [3.372, 3.349, 16.108], [8.497, 3.252, 16.462], [2.095, 1.495, 17.43], [3.631, 1.464, 16.537]]}, "structure_after_r2SCAN": {"cell_angstrom": [10.5, 10.5, 29.0], "elements": "Si Si O O Si O O Si O Si Si Si O O O O Si Si O O O O Si O O O O O Si O Si O O O O O Si O Si O Si O O O O O O O O O Si O Si Si Si Si O Si O O O O O Si Si O O O O O O Si O Hf O Hf O O O O O O O O O Hf O Hf Hf O O O O O O Hf Hf O Hf Hf O O O O O O Hf Hf O Hf Hf Hf O O Hf O Hf O O Hf O Hf O O Hf Hf O Hf O O O O O O Hf O O O O Hf O Hf O O O O O O O O O O Dy O Ti Ti Ti O Ti O O Ti O O Dy O Ti", "tags": "01100001000110100010110101011010010101101011100000010111000111101101010122212111112121121221121211112112222111212221222222221211222111221122111111111111111111111111111", "positions_angstrom": [[4.136, 7.156, 6.352], [6.308, 0.904, 15.108], [7.626, 3.248, 11.282], [8.192, 3.64, 8.67], [0.783, 10.255, 6.004], [3.46, 0.611, 9.036], [5.888, 6.121, 8.57], [5.962, 7.051, 11.657], [10.328, 5.417, 7.948], [1.398, 2.364, 6.497], [1.23, 7.497, 5.923], [10.298, 8.252, 13.173], [7.593, 1.68, 14.574], [1.045, 3.868, 6.073], [2.612, 2.766, 10.05], [9.166, 0.664, 8.869], [3.33, 0.616, 7.428], [4.938, 7.411, 8.967], [6.199, 5.444, 11.567], [4.761, 0.127, 6.889], [5.836, 3.697, 13.316], [1.222, 4.569, 14.348], [5.347, 4.935, 7.548], [3.052, 0.651, 11.656], [4.253, 4.158, 8.457], [6.391, 9.782, 14.676], [7.31, 9.97, 7.105], [1.226, 6.44, 9.972], [8.842, 6.978, 10.711], [4.71, 5.647, 6.232], [8.696, 3.804, 10.191], [0.608, 2.029, 7.878], [0.932, 1.259, 5.368], [0.996, 0.714, 10.091], [3.703, 7.352, 7.91], [3.339, 5.146, 10.682], [5.804, 9.42, 7.173], [5.089, 3.182, 10.781], [1.345, 3.538, 13.08], [8.168, 1.87, 6.723], [10.414, 1.59, 9.278], [9.794, 10.191, 6.6], [10.033, 0.308, 15.481], [9.05, 9.065, 13.749], [2.264, 6.595, 12.518], [0.265, 6.257, 5.479], [1.03, 7.616, 7.552], [5.348, 8.243, 6.105], [2.071, 10.156, 7.022], [5.714, 8.797, 8.677], [7.937, 3.423, 7.096], [9.992, 2.835, 10.218], [8.584, 0.428, 7.347], [2.541, 1.161, 10.228], [3.84, 3.8, 9.968], [1.918, 5.685, 11.211], [6.418, 3.913, 6.92], [10.377, 4.962, 6.386], [2.784, 7.264, 5.495], [4.78, 7.446, 10.59], [9.871, 7.406, 11.875], [8.93, 5.355, 10.581], [1.983, 0.861, 14.712], [0.256, 6.779, 8.717], [6.203, 3.852, 11.736], [7.39, 7.591, 11.048], [2.973, 2.084, 6.799], [9.446, 7.535, 9.3], [0.846, 8.879, 5.152], [1.04, 4.415, 11.76], [8.918, 4.305, 6.142], [0.416, 1.477, 14.798], [3.033, 0.071, 23.535], [9.653, 7.069, 22.071], [5.519, 1.82, 21.771], [8.447, 5.256, 19.216], [5.516, 5.319, 21.778], [7.181, 3.109, 18.418], [8.294, 7.502, 15.79], [0.017, 2.776, 15.725], [1.268, 5.898, 16.363], [8.97, 9.413, 17.568], [0.267, 8.817, 21.779], [9.322, 3.619, 19.985], [0.265, 5.32, 21.784], [8.361, 9.512, 15.532], [1.014, 9.289, 12.842], [1.74, 1.82, 23.163], [5.448, -0.047, 18.244], [8.281, 3.568, 23.54], [8.242, 1.825, 21.575], [6.558, 5.579, 18.594], [1.407, 10.082, 19.279], [2.995, 1.826, 21.579], [6.966, 0.349, 19.436], [9.652, 3.569, 22.068], [1.412, 3.844, 16.724], [5.968, 4.004, 16.085], [9.623, 6.105, 15.672], [8.381, 1.854, 19.466], [5.517, 8.818, 21.776], [6.432, 8.586, 18.433], [9.453, 1.737, 17.828], [2.993, 8.817, 21.582], [3.031, 3.569, 23.537], [8.239, 5.318, 21.583], [1.739, 5.318, 23.168], [2.776, 8.811, 19.598], [2.967, 7.64, 15.296], [8.186, 9.005, 19.389], [1.738, 8.818, 23.166], [0.19, 0.094, 17.85], [8.281, 0.072, 23.53], [8.28, 7.069, 23.541], [6.988, 8.818, 23.164], [9.01, 7.119, 19.725], [9.656, 0.07, 22.062], [5.84, 3.568, 23.589], [2.99, 5.318, 21.581], [6.99, 1.82, 23.16], [3.03, 7.068, 23.536], [4.405, 0.07, 22.065], [5.842, 0.071, 23.589], [0.59, 3.568, 23.595], [2.871, 5.267, 19.501], [6.988, 5.318, 23.166], [4.555, 1.783, 17.727], [5.296, 3.732, 18.008], [0.592, 0.07, 23.589], [0.59, 7.071, 23.599], [5.84, 7.07, 23.592], [4.258, 10.228, 19.815], [9.472, 0.05, 19.879], [4.272, 10.08, 16.242], [4.402, 3.569, 22.064], [8.242, 8.815, 21.581], [4.34, 3.851, 19.836], [1.796, 7.025, 18.92], [0.268, 1.821, 21.776], [4.402, 7.067, 22.065], [3.961, 5.389, 17.736], [5.232, 7.005, 18.06], [4.246, 7.012, 19.937], [1.579, 4.072, 18.622], [0.96, 8.85, 16.871], [5.502, 7.317, 16.015], [9.322, 5.001, 17.401], [5.718, 7.37, 13.221], [0.306, 7.151, 14.288], [6.799, 0.644, 16.678], [4.854, 1.613, 14.842], [3.921, 5.267, 14.448], [6.341, 5.74, 14.66], [3.835, 9.368, 13.545], [2.272, 6.247, 14.299], [4.729, 8.717, 14.997], [2.049, 7.54, 17.048], [3.656, 8.366, 17.804], [4.25, 3.45, 14.307], [0.406, 2.2, 13.294], [8.408, 4.874, 14.823], [2.44, 10.329, 13.132], [2.929, 3.076, 13.125], [3.149, 3.182, 15.96], [8.19, 3.015, 16.243], [1.764, 1.383, 17.207], [3.332, 1.283, 16.343]]}, "notes_on_the_results": {"known_limit": "Where our DFT code holds a lanthanide's 4f shell in the core, it uses pslibrary's PAW files with an added f projector. That projector was set by agreement with VASP, so a repeat in VASP isn't wholly independent. "}, "run_times": ["melt and quench of 2 cells with the learned potential PET-MAD, 64 runs (167 atoms): 2,048 to 5,146 s each on 4 vCPUs (AMD EPYC, Intel Xeon).", "r²SCAN relaxation in our DFT code, 127 runs (167 atoms): 100 to 1,174 s each on 16 vCPUs (AMD EPYC, Intel Xeon).", "HSE06 single point in our DFT code, 4 runs (167 atoms): 507 to 1,115 s each on 16 vCPUs (AMD EPYC, Intel Xeon)."]}